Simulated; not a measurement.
{"formula": "Na3VOS3", "space_group": "Cmc2_1", "property": "lattice thermal conductivity", "of": {"temperature_K": 600}, "method": {"name": "the phonons' Boltzmann equation with three-phonon, four-phonon and isotope scattering, and wave-like tunnelling between branches, on forces from r²SCAN", "program": "The DFT code, phono3py 4.13 and FourPhonon 1.3, with our own scripts for the force constants", "known_error": "In our tests near 300 K, some in PBEsol, crystals that were too anharmonic for this method or had imaginary modes came out at 0.3 to 4 times the measured value."}, "notes": ["An element's sites are numbered in the order in which the structure lists them.", "Wavevectors q are in the reciprocal axes of the conventional cell. After ≡ comes the shortest equivalent one.", "The remaining notes are on the crystal's structure and ground state.", "In our tests on thirteen oxides of pentavalent V, the gap in r²SCAN was from 13% narrower than the measured one to 30% wider, and more often wider."], "caution": "Some of these results are doubtful; see the notes after them.", "values": {"conductivity_W_per_m_K": null}, "structure": {"cell": {"a": 9.652, "b": 11.871, "c": 5.87}, "sites": [["Na", "4a", 0, 0.1186, 0], ["Na", "8b", 0.2065, 0.3794, 0.02], ["V", "4a", 0, 0.2965, 0.419], ["O", "4a", 0, 0.3014, 0.1374], ["S", "4a", 0, 0.1187, 0.5158], ["S", "8b", 0.1895, 0.376, 0.5344]], "relaxed_in": "r²SCAN", "starting_structure": "a measured one from the Crystallography Open Database"}, "ground_state": {"method": "r²SCAN", "program": "dft", "energy_above_hull_meV_per_atom": 0, "magnetic_order": "none"}, "notes_on_the_results": {"notes": ["The conductivity isn't settled, since the calculation gives its phonons a mean width of 15.2% of their frequencies, counting none as over 100%, which is too wide for the method, whose limit is 8%. That width may be the method's error, since the crystal has stiff bonds, with phonons up to 915 cm⁻¹, and where such bonds swing, as in a molecular ion, this method can overstate four-phonon scattering. Without four-phonon scattering, whose calculated rates are unsure once they are so high, the mean width would be 7.3%. The fitted force constants give no imaginary phonon.", "The solution itself came to 0.79 W/(m K), as a mean over directions. That and the figures below may be far off, and count as no values. In our tests, crystals that were too anharmonic mostly came out at 0.4 to 0.9 times their measured conductivities, but CuI at 4 times. The force constants were fitted to the forces in 86 randomly displaced supercells, with Born charges found by perturbation theory with r²SCAN.", "By direction, the solution came to 0.75 W/(m K) along a, 0.70 along b and 0.91 along c.", "The heat capacity is 1.89 MJ/(m³ K). In displacements as large as classical thermal motion's, the cubic forces are 27% of the harmonic ones. The strongest bonds set that figure, which says little of a loosely held atom. Over all the modes, most of which carry little heat, the phonons' widths are on average 15.2% of their frequencies, and would be 7.3% without four-phonon scattering. Four-phonon collisions make 32% of the scattering of those that carry the heat.", "Half of the heat is carried by phonons below 37 cm⁻¹, and nine tenths below 194, in a spectrum that reaches 915 and whose widest gap runs from 536 to 886. Half is carried by free paths of over 5.8 nm, in modes that hold 0.62% of the heat capacity. Half is carried by phonons that are faster than 2.3 km/s, and half by those that live longer than 2.1 ps. These medians follow whichever modes still carry the heat, so more scattering can raise them.", "By frequency, in steps of 50 cm⁻¹ from zero, the shares of the heat are 66, 19, 3, 2, 2, 0, 0, 0, 0 and 4%, with 4% above 500. By branch, counted from the lowest at each wavevector, the first 6 carry 37, 27, 11, 3, 2 and 2%, and the other 42 together 18%.", "These are the 8 modes with the largest shares of the heat on this mesh of 450 wavevectors, each with its number of equivalent wavevectors, its frequency, speed and lifetime, and their joint share: branch 2 at q = (0, 0, 1/9), ×2, 16 cm⁻¹, 2.5 km/s, 32 ps, 4.4%; branch 2 at q = (0, 1/5, 0), ×2, 13 cm⁻¹, 2.3 km/s, 42 ps, 4.0%; branch 1 at q = (1/5, 1/5, 0), ×4, 21 cm⁻¹, 2.4 km/s, 17 ps, 3.7%; branch 1 at q = (0, 1/5, 1/9), ×4, 19 cm⁻¹, 2.3 km/s, 17 ps, 3.4%; branch 1 at q = (0, 1/5, 0), ×2, 10 cm⁻¹, 1.8 km/s, 55 ps, 3.4%; branch 2 at q = (1/5, 0, 0), ×2, 17 cm⁻¹, 2.4 km/s, 20 ps, 3.0%; branch 1 at q = (0, 0, 1/9), ×2, 15 cm⁻¹, 2.3 km/s, 23 ps, 2.8%; branch 1 at q = (1/5, 0, 1/9), ×4, 21 cm⁻¹, 2.4 km/s, 11 ps, 2.3%. The modes nearest Γ also stand for the longer waves that the mesh misses, so their shares, and those of the lowest frequencies, depend on the mesh. The four-phonon rates are sampled at random, so the lifetime and share of a mode that is scattered mostly that way can be far off.", "It would be 43% higher without four-phonon scattering, the same with one isotope of each element, and the same by relaxation times, which treat every collision as resisting the flow. Tunnelling between modes gives 41% of it, or 0.32 W/(m K), which is left out of the shares of the heat above. Our own correction for the longest sound waves, which phono3py's mesh samples poorly, gives 9% of the conductivity. In grains of 100 nm, whose walls scatter every phonon, it is 0.71 W/(m K), or 90% as much. That includes 0.32 W/(m K) of tunnelling, which was calculated again with the walls' scattering added to the modes' widths. Of the heat in those grains, tunnelling aside, half is carried below 43 cm⁻¹ and nine tenths below 239, and the lowest three branches carry 70%. With tunnelling, the conductivity within such a grain is 0.69 W/(m K) along a, 0.61 along b and 0.82 along c. Tunnelling isn't calculated again for the mean values without four-phonon scattering and with one isotope of each element, but is held at 0.32 W/(m K).", "By the fitted force constants, the lowest optical mode at Γ is 50 cm⁻¹, with 52% of its kinetic energy on Na (41% on Na2 and 12% on Na1) and 47% on S (38% on S2); and the lowest mode of the waves that double the cell, at the zone-boundary point q = (1, 0, 0) ≡ (0, 1, 0), is 36 cm⁻¹, moving the atoms mostly along a, with 45% of its kinetic energy on S (35% on S2), 29% on Na (20% on Na2) and 21% on V. Under 40 cm⁻¹ the fit can be off by tens of cm⁻¹, and can hide a weak instability. A mode can be low because its atoms are heavy, so these shares needn't show which atom is held most loosely.", "At 600 K its phonons are strongly damped. Heat then also shifts their frequencies, which is left out, and can change the value by a third or more. The widths and the four-phonon share may be too high, and the conductivity too low, since the crystal has stiff bonds, with phonons up to 915 cm⁻¹, and where such bonds swing, as in a molecular ion, this method can overstate four-phonon scattering.", "A separate calculation of its harmonic spectrum, by frozen waves, found no imaginary mode at its own wavevectors."]}, "run_times": {"this_property": ["Drawing of randomly displaced supercells: 2 s on 4 vCPUs (AMD EPYC).", "r²SCAN single point, 80 runs: from 7 s (80 atoms, 2 k-points) to 23 s (80 atoms, 2×2×2 k-mesh) on 16 vCPUs (AMD EPYC), summing to 14 min.", "r²SCAN single point, 10 runs: from 8 s (48 atoms, 3 k-points) to 25 s (48 atoms, 4 k-points) on 4 vCPUs (AMD EPYC), summing to 3.3 min.", "r²SCAN DFPT permittivity and Born charges with their ground state (16 atoms, 48 k-points, further k-points of its own for the field's response): 15 s on 16 vCPUs (AMD EPYC).", "phono3py and FourPhonon, phonon Boltzmann transport with three-phonon scattering and randomly sampled four-phonon processes, after a fit of force constants to given forces (16 atoms, 450 three-phonon q-points): 3.4 min on 16 vCPUs (AMD EPYC).", "Together these used 5.1 vCPU-hours."]}}